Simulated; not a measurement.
{"formula": "Al2O3", "space_group": "R-3c", "property": "a dopant's or impurity's charge states, levels and formation energy", "of": {"defect": "Co on Al's site"}, "series": ["Guests on Al's site in Al2O3 (R-3c)", "Co on Al's site in different crystals"], "results": {"r²SCAN": {"method": {"name": "r²SCAN supercell at one k-point, searched from several starting structures in PBEsol, corrected for its size, and set against HSE06's band edges", "program": "VASP 6.6.1 for the supercells and the alignment of the band edges, and our DFT code for the host's permittivities, gap in HSE06 and competing phases, with our own scripts for the search, the relaxations and the size correction", "known_error": "As it's run here, against 45 measured levels of 3d metals on a site (19 in Si or Ge), this method was 0.21 eV off on average, or 17% of the gap (101% at worst), and mostly too high, where guessing mid-gap is 24% off. Any that it didn't find in the gap (8) count as at its edge. That missed our pass mark, since it often mistook the change from one guest to another. As it's run here, 30 levels of 3d metals were 0.19 eV from measured ones on average, or 22% of their mean depth, and mostly too high. Any that it didn't find in the gap (1) count as at its edge. The tests of the method as it's run here weren't blind: the calculation, and our rules for which values count, were refined after results on those cases had been seen, though nothing was fitted to them. With earlier builds and no larger supercell, a blind test passed our mark on 28 levels of Ti to Cu, nearly all in tetrahedral semiconductors, whose depths were 0.18 eV from measured ones on average (21% of the mean depth), though both in gaps of over 3.5 eV were 0.8 eV too high. Formation energies were checked only for 8 interstitial 3d metals in Si, and were 0.43 eV (16%) from measured ones on average, and mostly too low.", "formation_energies": "They are VASP's, all lowered by 0.11 eV, which is our DFT code's difference from it on single points at a charge of −1, each with its own elements. That is because VASP's PAW files here are lighter. At a charge of +2 the shifted energy still lies about 0.15 eV above our DFT code's."}, "values": {"host_band_gap_in_HSE06_eV": 8.11, "stable_charges": [2, 1, 0, -1, -2], "transition_levels": [{"charges": "+2/+1", "above_valence_band_eV": 0.46, "below_conduction_band_eV": 7.65}, {"charges": "+1/0", "above_valence_band_eV": 1.61, "below_conduction_band_eV": 6.5}, {"charges": "0/-1", "above_valence_band_eV": 3.98, "below_conduction_band_eV": 4.13}, {"charges": "-1/-2", "above_valence_band_eV": 6.76, "below_conduction_band_eV": 1.35}], "formation_energy_with_fermi_level_at_valence_band_top_eV": {"+3": -1.67, "+2": -1.73, "+1": -1.27, "0": 0.34, "-1": 4.32, "-2": 11.09}, "formation_energy_with_fermi_level_in_mid_gap_eV": 0.27, "growth_for_these_energies": {"favours_the_defect": "most", "chemical_potentials_from_elements_at_0_K_eV": {"Co": -1.77, "Al": -6.62}, "in_equilibrium_with": ["O₂ gas at 1000 K and 1 bar", "solid Co₃O₄ from the Materials Project"]}, "unpaired_electrons": {"+2": 2, "+1": 1, "0": 0, "-1": 3, "-2": 2}, "capture_of_a_carrier": {"charge_before": 1, "captures": "electron", "zero_phonon_line_eV": 6.5, "relaxation_energy_eV": 0.88, "mean_phonon_energy_meV": 90, "huang_rhys_factor": 9.8, "classical_barrier_to_nonradiative_capture_eV": 8.98, "emission_peak_if_radiative_eV": 5.62, "emission_width_at_300_K_eV": 0.68}, "further_charges_may_be_stable": true}, "bader_charges": {"method": "Bader's partition of r²SCAN's density in our DFT code, on VASP's structures and spins, in units of e. They are usually much smaller than formal charges.", "by_the_cell's_charge": {"+2": {"guest": 1.76, "atom_that_it_replaces": 2.6, "nearest_neighbours": [{"element": "O", "count": 6, "mean_charge": -1.37, "in_the_perfect_crystal": -1.73}]}, "+1": {"guest": 1.69, "atom_that_it_replaces": 2.6, "nearest_neighbours": [{"element": "O", "count": 6, "mean_charge": -1.46, "in_the_perfect_crystal": -1.73}]}, "0": {"guest": 1.49, "atom_that_it_replaces": 2.6, "nearest_neighbours": [{"element": "O", "count": 6, "mean_charge": -1.55, "in_the_perfect_crystal": -1.73}]}, "−1": {"guest": 1.34, "atom_that_it_replaces": 2.6, "nearest_neighbours": [{"element": "O", "count": 6, "mean_charge": -1.66, "in_the_perfect_crystal": -1.73}]}, "−2": {"guest": 0.75, "atom_that_it_replaces": 2.6, "nearest_neighbours": [{"element": "O", "count": 6, "mean_charge": -1.7, "in_the_perfect_crystal": -1.73}]}}}, "second_code": {"method": "Our DFT code repeated the stable states in r²SCAN as single points on VASP's structures and spins, with its own PAW files and its own energies of the elements. It then searched each for a lower electronic state, with the spin free and the atoms held. The structures, the band edges, any change in a larger supercell and any hydrogen-like estimate are taken from the first calculation, so those aren't checked.", "levels_above_valence_band": {"(+2/+1)": {"VASP_eV": 0.46, "dft_eV": 0.49, "difference_as_percent_of_the_gap": 0.4}, "(+1/0)": {"VASP_eV": 1.61, "dft_eV": 1.71, "difference_as_percent_of_the_gap": 1.1}, "(0/−1)": {"VASP_eV": 3.98, "dft_eV": 4.01, "difference_as_percent_of_the_gap": 0.3}, "(−1/−2)": {"VASP_eV": 6.76, "dft_eV": 6.73, "difference_as_percent_of_the_gap": -0.4}}, "formation_energy_from_the_elements_in_mid_gap": {"VASP_eV": 5.22, "dft_eV": 5.11, "difference_as_percent": -2.1}, "search_by_charge": {"+2": "It found no state more than 0.05 eV lower.", "+1": "It found no state more than 0.05 eV lower.", "0": "It found no state more than 0.05 eV lower.", "−1": "It found no state more than 0.05 eV lower.", "−2": "It found no state more than 0.05 eV lower."}}, "g0w0": {"method": "Our DFT code ran G₀W₀ from r²SCAN, without spin–orbit coupling, on the host's own cell, with a k-mesh of 3×3×3, and on the defect's closed shells, with the supercell's 80 sites and one k-point. A closed shell's quasiparticle gives the level with the atoms held, and our own code corrects that for the cell's size, taking its charge as a point. VASP's energy of the relaxation that follows is added where an electron leaves, and subtracted where one arrives. A level that takes several electrons at once is the mean of its steps. These levels weren't converged in the cell's size or checked against measurements, and a d or f level can depend strongly on the functional from which G₀W₀ starts.", "host's_gap_eV": 9.68, "levels": {"(+1/0)": {"r²SCAN's_level_as_percent_of_HSE06's_gap": 20, "G₀W₀'s_level_above_its_valence_band_eV": 2.18, "as_percent_of_its_gap": 22, "steps": [{"from_charge": 0, "to_charge": 1, "G₀W₀'s_level_with_the_atoms_held_eV": 1.4, "r²SCAN's_relaxation_energy_eV": 0.78}]}}}}, "HSE06": {"method": {"name": "HSE06 supercell at one k-point, with the atoms relaxed from where r²SCAN left them after a search in PBEsol, and also from where the other hybrid did, and corrected for its size", "program": "Our DFT code, after the semilocal runs in VASP 6.6.1, with our own scripts for the search, the relaxations and the size correction", "known_error": "As it's run here, against 45 measured levels of 3d metals on a site (19 in Si or Ge), this method was 0.18 eV off on average, or 16% of the gap (101% at worst), where guessing mid-gap is 24% off. Any that it didn't find in the gap (7) count as at its edge. That missed our pass mark, since it often mistook the change from one guest to another. As it's run here, 30 levels of 3d metals were 0.18 eV from measured ones on average, or 21% of their mean depth. Any that it didn't find in the gap (5) count as at its edge. The tests of the method as it's run here weren't blind: the calculation, and our rules for which values count, were refined after results on those cases had been seen, though nothing was fitted to them."}, "values": {"host_band_gap_eV": 8.12, "stable_charges": [1, 0, -1, -2], "transition_levels": [{"charges": "+1/0", "above_valence_band_eV": 1.11, "below_conduction_band_eV": 7.01}, {"charges": "0/-1", "above_valence_band_eV": 3.23, "below_conduction_band_eV": 4.89}, {"charges": "-1/-2", "above_valence_band_eV": 6.85, "below_conduction_band_eV": 1.27}], "capture_of_a_carrier": {"charge_before": -2, "captures": "hole", "zero_phonon_line_eV": 6.85, "relaxation_energy_eV": 1.15, "mean_phonon_energy_meV": 89, "huang_rhys_factor": 12.9, "classical_barrier_to_nonradiative_capture_eV": 7.02, "emission_peak_if_radiative_eV": 5.69, "emission_width_at_300_K_eV": 0.78}}}, "DD-RSH-CAM": {"method": {"name": "DD-RSH-CAM supercell at one k-point, with the atoms relaxed from where r²SCAN left them after a search in PBEsol, and also from where the other hybrid did, and corrected for its size", "program": "Our DFT code, after the semilocal runs in VASP 6.6.1, with our own scripts for the search, the relaxations and the size correction", "known_error": "As it's run here, against 42 measured levels of 3d metals on a site (19 in Si or Ge), this method was 0.23 eV off on average, or 19% of the gap (89% at worst), where guessing mid-gap is 24% off. Any that it didn't find in the gap (7) count as at its edge. That missed our pass mark, since it often mistook the change from one guest to another. It gave no value for 3 more. As it's run here, 27 levels of 3d metals were 0.44 eV from measured ones on average, or 51% of their mean depth. We count that as a miss. Any that it didn't find in the gap (7) count as at its edge. It gave no value for 3 more, which may be the harder ones. The tests of the method as it's run here weren't blind: the calculation, and our rules for which values count, were refined after results on those cases had been seen, though nothing was fitted to them."}, "values": {"host_band_gap_eV": 9.99, "stable_charges": [2, 0, -1, -2], "further_charges_may_be_stable": true, "transition_levels": [{"charges": "+2/0", "above_valence_band_eV": 1.31, "below_conduction_band_eV": 8.68}, {"charges": "0/-1", "above_valence_band_eV": 4.06, "below_conduction_band_eV": 5.93}, {"charges": "-1/-2", "above_valence_band_eV": 9.15, "below_conduction_band_eV": 0.84}], "capture_of_a_carrier": {"charge_before": 0, "captures": "electron", "zero_phonon_line_eV": 5.93, "relaxation_energy_eV": 1.33, "mean_phonon_energy_meV": 92, "huang_rhys_factor": 14.4, "classical_barrier_to_nonradiative_capture_eV": 4.0, "emission_peak_if_radiative_eV": 4.61, "emission_width_at_300_K_eV": 0.85}}}}, "agreement": "The functionals r²SCAN, HSE06 and DD-RSH-CAM agree that this defect can turn positive (a donor level) or negative (an acceptor level), but not on its charges: in r²SCAN it is stable at a charge of +2, +1, 0, −1 and −2; in HSE06 at +1, 0, −1 and −2; in DD-RSH-CAM at +2, 0, −1 and −2. A level counts here however deep it is, and needn't dope the crystal. Further charges may be stable in r²SCAN and DD-RSH-CAM. Of the levels that can be compared, (0/−1) differs most: r²SCAN, HSE06 and DD-RSH-CAM put it 49%, 40% and 41% of the way up their gaps, and differ by 9% of the gap. These results aren't independent: the hybrids start from r²SCAN's structures and spins, or from each other's, and try no other charge, and r²SCAN takes HSE06's band edges. At a charge of +4 their spins differ, with a net moment of 0 μB in r²SCAN, 2 μB in HSE06 and 4 μB in DD-RSH-CAM. At a charge of +2 their spins differ, with a net moment of 2 μB in r²SCAN, 2 μB in HSE06 and 6 μB in DD-RSH-CAM. At a charge of +1 their spins differ, with a net moment of 1 μB in r²SCAN, 1 μB in HSE06 and 5 μB in DD-RSH-CAM. At a charge of 0 their spins differ, with a net moment of 0 μB in r²SCAN, 0 μB in HSE06 and 4 μB in DD-RSH-CAM.", "formation_energy_from_the_elements_in_mid_gap": {"about": "The guest comes from its element at 0 K, and any atom that it replaces returns to its own, so no compound limits their chemical potentials. The Fermi level is in the middle of HSE06's gap, and each method has its own lowest charge there. The elements have r²SCAN's structures and magnetic orders in each method, but for weak moments and moves worth under 0.05 eV, and any change that r²SCAN found in a larger supercell is added in each. Unless it's noted otherwise, the r²SCAN and rev-vdW-DF2 values are VASP's, shifted by our DFT code's difference from it on single points in r²SCAN. The HSE06 value comes from the same code and supercells as its levels, with no dispersion forces. The rev-vdW-DF2 value comes from single points in VASP on r²SCAN's structures and spins, at each charge within 0.5 eV of the lowest in r²SCAN. HSE06's and rev-vdW-DF2's formation energies haven't been checked against measurements. The charge in mid-gap is −1 in r²SCAN, −1 in HSE06, 0 in rev-vdW-DF2. HSE06's value rests on elemental Co, and a hybrid is poorly suited to a magnetic metal.", "r²SCAN": {"program": "VASP, shifted towards our DFT code", "charge": -1, "energy_eV": 5.11}, "HSE06": {"program": "our DFT code", "charge": -1, "energy_eV": 3.85, "by_charge_with_fermi_level_at_valence_band_top_eV": {"+1": 3.57, "0": 4.68, "−1": 7.91, "−2": 14.76}}, "rev-vdW-DF2": {"program": "VASP, shifted towards our DFT code", "charge": 0, "energy_eV": 5.32}, "agreement": {"on_the_sign": "they agree", "spread_eV": 1.47, "spread_as_percent_of_the_mean_size": 31}}, "explaining_quantities": {"about": "These are for the first supercell, and the charges that came out stable, except those whose energy is only an estimate. Each functional relaxes from the last one's structure, and stops once it's predicted to gain under 8 meV more (16 in r²SCAN, after its first step), so distances may be a few hundredths of an Å off its own minimum, or still the last one's. One k-point can split bonds that should be equal, by as much as 6% for a soft centre in a narrow gap, and so a splitting of that size doesn't show a real distortion. A guest's move off its site may be false too. Orbitals are Kohn–Sham ones at the supercell's one k-point, which misses the band edges, and count from that functional's own valence-band top with no correction for the cell's charge, so they aren't transition levels. The nearest atoms needn't all be bonded.", "host_band_edges_on_r²SCAN's_structure_with_the_mean_potentials_aligned": {"r²SCAN": {"valence_band_top_eV": 0.0, "conduction_band_bottom_eV": 7.15}, "HSE06": {"valence_band_top_eV": -0.88, "conduction_band_bottom_eV": 7.23}}, "host_static_permittivity_in_r²SCAN_principal_values": [9.4, 9.4, 11.4], "r²SCAN": {"moments_and_shares": "within VASP's atomic spheres", "nearest_atoms_of_the_replaced_atom_Å": {"O": [1.86, 1.86, 1.86, 1.97, 1.97, 1.97]}, "by_charge": {"+2": {"nearest_atoms_Å": {"O": [1.83, 1.83, 1.83, 1.91, 1.91, 1.92]}, "guest_off_its_site_Å": 0.08, "largest_move_of_a_host_atom_Å": 0.09, "the_cell's_moment_μB": 2, "moment_on_the_guest_μB": 1.25, "highest_filled_orbital": {"eV": -0.13, "percent_on_the_guest": 24}, "lowest_empty_orbital": {"eV": 0.22, "percent_on_the_guest": 56}}, "+1": {"nearest_atoms_Å": {"O": [1.86, 1.86, 1.87, 1.92, 1.92, 1.93]}, "guest_off_its_site_Å": 0.07, "largest_move_of_a_host_atom_Å": 0.06, "the_cell's_moment_μB": 1, "moment_on_the_guest_μB": 0.91, "highest_filled_orbital": {"eV": 0.07, "percent_on_the_guest": 49}, "lowest_empty_orbital": {"eV": 1.05, "percent_on_the_guest": 79}}, "0": {"no_atom_moved_in_this_functional": true, "nearest_atoms_Å": {"O": [1.91, 1.91, 1.91, 1.92, 1.92, 1.92]}, "guest_off_its_site_Å": 0.09, "largest_move_of_a_host_atom_Å": 0.02, "the_cell's_moment_μB": 0, "highest_filled_orbital": {"eV": 1.0, "percent_on_the_guest": 79}, "lowest_empty_orbital": {"eV": 3.8, "percent_on_the_guest": 74}}, "-1": {"nearest_atoms_Å": {"O": [1.96, 1.96, 1.96, 2.14, 2.14, 2.14]}, "guest_off_its_site_Å": 0.11, "largest_move_of_a_host_atom_Å": 0.16, "the_cell's_moment_μB": 3, "moment_on_the_guest_μB": 2.65, "highest_filled_orbital": {"eV": 2.76, "percent_on_the_guest": 92}, "lowest_empty_orbital": {"eV": 4.66, "percent_on_the_guest": 95}}, "-2": {"nearest_atoms_Å": {"O": [2.04, 2.04, 2.04, 2.17, 2.17, 2.17]}, "guest_off_its_site_Å": 0.06, "largest_move_of_a_host_atom_Å": 0.21, "the_cell's_moment_μB": 2, "moment_on_the_guest_μB": 1.88, "highest_filled_orbital": {"eV": 5.88, "percent_on_the_guest": 95}, "lowest_empty_orbital": {"eV": 8.23, "percent_on_the_guest": 2}}}}, "HSE06": {"moments_and_shares": "Hirshfeld's and Voronoi's, in our DFT code", "nearest_atoms_of_the_replaced_atom_Å": {"O": [1.86, 1.86, 1.86, 1.97, 1.97, 1.97]}, "by_charge": {"+1": {"nearest_atoms_Å": {"O": [1.85, 1.85, 1.86, 1.9, 1.9, 1.9]}, "guest_off_its_site_Å": 0.09, "largest_move_of_a_host_atom_Å": 0.07, "the_cell's_moment_μB": 1, "moment_on_the_guest_μB": 1.04, "highest_filled_orbital": {"eV": -0.15, "percent_on_the_guest": 1}, "lowest_empty_orbital": {"eV": 2.87, "percent_on_the_guest": 79}}, "0": {"nearest_atoms_Å": {"O": [1.91, 1.91, 1.91, 1.92, 1.92, 1.92]}, "guest_off_its_site_Å": 0.09, "largest_move_of_a_host_atom_Å": 0.02, "the_cell's_moment_μB": 0, "highest_filled_orbital": {"eV": 0.19, "percent_on_the_guest": 42}, "lowest_empty_orbital": {"eV": 5.45, "percent_on_the_guest": 69}}, "-1": {"no_atom_moved_in_this_functional": true, "nearest_atoms_Å": {"O": [1.96, 1.96, 1.96, 2.14, 2.14, 2.14]}, "guest_off_its_site_Å": 0.11, "largest_move_of_a_host_atom_Å": 0.16, "the_cell's_moment_μB": 3, "moment_on_the_guest_μB": 2.65, "highest_filled_orbital": {"eV": 1.88, "percent_on_the_guest": 81}, "lowest_empty_orbital": {"eV": 6.92, "percent_on_the_guest": 86}}, "-2": {"nearest_atoms_Å": {"O": [2.03, 2.03, 2.03, 2.16, 2.17, 2.17]}, "guest_off_its_site_Å": 0.06, "largest_move_of_a_host_atom_Å": 0.2, "the_cell's_moment_μB": 2, "moment_on_the_guest_μB": 1.84, "highest_filled_orbital": {"eV": 5.47, "percent_on_the_guest": 87}, "lowest_empty_orbital": {"eV": 9.21, "percent_on_the_guest": 1}}}}, "DD-RSH-CAM": {"moments_and_shares": "Hirshfeld's and Voronoi's, in our DFT code", "nearest_atoms_of_the_replaced_atom_Å": {"O": [1.86, 1.86, 1.86, 1.97, 1.97, 1.97]}, "by_charge": {"+4": {"is_settled": false, "nearest_atoms_Å": {"O": [1.88, 1.9, 1.97, 1.98, 2.01, 2.04]}, "guest_off_its_site_Å": 0.15, "largest_move_of_a_host_atom_Å": 0.84, "the_cell's_moment_μB": 4, "moment_on_the_guest_μB": 3.42, "highest_filled_orbital": {"eV": -0.16, "percent_on_the_guest": 1}, "lowest_empty_orbital": {"eV": 6.33, "percent_on_the_guest": 73}}, "+2": {"nearest_atoms_Å": {"O": [1.85, 1.95, 1.95, 1.97, 1.98, 1.99]}, "guest_off_its_site_Å": 0.14, "largest_move_of_a_host_atom_Å": 0.2, "the_cell's_moment_μB": 6, "moment_on_the_guest_μB": 3.42, "highest_filled_orbital": {"eV": -0.18, "percent_on_the_guest": 0}, "lowest_empty_orbital": {"eV": 4.18, "percent_on_the_guest": 4}}, "0": {"nearest_atoms_Å": {"O": [1.89, 1.92, 1.93, 2.0, 2.02, 2.02]}, "guest_off_its_site_Å": 0.02, "largest_move_of_a_host_atom_Å": 0.07, "the_cell's_moment_μB": 4, "moment_on_the_guest_μB": 3.41, "highest_filled_orbital": {"eV": -0.02, "percent_on_the_guest": 5}, "lowest_empty_orbital": {"eV": 7.28, "percent_on_the_guest": 84}}, "-1": {"nearest_atoms_Å": {"O": [1.97, 1.97, 1.97, 2.14, 2.14, 2.14]}, "guest_off_its_site_Å": 0.11, "largest_move_of_a_host_atom_Å": 0.16, "the_cell's_moment_μB": 3, "moment_on_the_guest_μB": 2.75, "highest_filled_orbital": {"eV": 0.88, "percent_on_the_guest": 67}, "lowest_empty_orbital": {"eV": 11.04, "percent_on_the_guest": 31}}, "-2": {"nearest_atoms_Å": {"O": [2.05, 2.05, 2.05, 2.17, 2.17, 2.17]}, "guest_off_its_site_Å": 0.06, "largest_move_of_a_host_atom_Å": 0.22, "the_cell's_moment_μB": 2, "moment_on_the_guest_μB": 1.89, "highest_filled_orbital": {"eV": 5.27, "percent_on_the_guest": 88}, "lowest_empty_orbital": {"eV": 11.17, "percent_on_the_guest": 1}}}}}, "structure": {"host": {"relaxed_in": "r²SCAN", "relaxed_by": "our DFT code", "cell": {"a": 4.759, "c": 12.996}, "sites": [["Al", "12c", 0, 0, 0.1481], ["O", "18e", 0.3064, 0, 0.25]], "starting_structure": "a measured one from the Crystallography Open Database"}, "defect_in_r²SCAN": {"supercell_vectors_Å": [[-4.759, -8.244, 0.0], [-9.519, 0.0, 0.0], [-4.759, -2.748, -8.664]], "the_16_nearest_atoms_from_the_guest_by_charge_Å": {"+2": [["O", 0.87, 1.35, -0.87], ["O", -1.6, 0.06, -0.89], ["O", 0.73, -1.43, -0.88], ["O", 1.45, 0.02, 1.24], ["O", -0.7, -1.26, 1.25], ["O", -0.74, 1.24, 1.26], ["Al", 0.0, 0.0, 2.66], ["Al", 0.0, -2.79, 0.41], ["Al", -2.41, 1.41, 0.4], ["Al", 2.43, 1.39, 0.4], ["O", -1.66, 2.62, -0.91], ["O", -1.44, -2.75, -0.92], ["O", 3.1, 0.12, -0.92], ["Al", -0.03, 2.77, -1.78], ["Al", 2.41, -1.37, -1.78], ["Al", -2.39, -1.42, -1.78]], "+1": [["O", -1.63, 0.09, -0.88], ["O", 0.74, -1.47, -0.88], ["O", 0.91, 1.38, -0.88], ["O", 1.45, 0.02, 1.26], ["O", -0.71, -1.26, 1.27], ["O", -0.73, 1.26, 1.27], ["Al", 0.0, 0.01, 2.64], ["Al", 0.0, -2.77, 0.41], ["Al", -2.4, 1.39, 0.41], ["Al", 2.4, 1.39, 0.41], ["O", -1.45, -2.75, -0.9], ["O", -1.65, 2.63, -0.9], ["O", 3.11, 0.12, -0.9], ["Al", -2.38, -1.4, -1.75], ["Al", 2.4, -1.36, -1.75], ["Al", -0.02, 2.76, -1.75]], "0": [["O", 0.74, -1.5, -0.93], ["O", 0.93, 1.39, -0.93], ["O", -1.67, 0.11, -0.93], ["O", 1.46, 0.01, 1.25], ["O", -0.73, -1.27, 1.25], ["O", -0.74, 1.27, 1.25], ["Al", 0.0, 0.0, 2.57], ["Al", 0.0, -2.73, 0.37], ["Al", 2.36, 1.37, 0.37], ["Al", -2.37, 1.36, 0.37], ["O", -1.46, -2.75, -0.94], ["O", 3.11, 0.11, -0.94], ["O", -1.65, 2.64, -0.94], ["Al", 2.38, -1.37, -1.77], ["Al", -2.37, -1.37, -1.77], ["Al", -0.01, 2.74, -1.77]], "-1": [["O", -1.8, 0.13, -0.77], ["O", 0.79, -1.62, -0.77], ["O", 1.01, 1.5, -0.77], ["O", 1.52, 0.02, 1.5], ["O", -0.77, 1.31, 1.5], ["O", -0.74, -1.33, 1.51], ["Al", 0.0, 0.0, 2.69], ["Al", 0.01, -2.72, 0.59], ["Al", -2.36, 1.36, 0.59], ["Al", 2.35, 1.37, 0.59], ["Al", -2.39, -1.38, -1.57], ["Al", 2.39, -1.38, -1.57], ["Al", 0.0, 2.76, -1.57], ["O", -1.46, -2.74, -0.73], ["O", 3.11, 0.11, -0.73], ["O", -1.65, 2.64, -0.73]], "-2": [["O", 1.04, 1.53, -0.84], ["O", -1.85, 0.14, -0.84], ["O", 0.81, -1.67, -0.84], ["O", 1.56, 0.02, 1.5], ["O", -0.8, 1.34, 1.51], ["O", -0.76, -1.37, 1.51], ["Al", 0.0, 0.0, 2.59], ["Al", 2.31, 1.34, 0.52], ["Al", 0.0, -2.67, 0.53], ["Al", -2.31, 1.33, 0.53], ["Al", -2.38, -1.37, -1.62], ["Al", 2.37, -1.38, -1.62], ["Al", 0.0, 2.75, -1.62], ["O", -1.47, -2.75, -0.79], ["O", 3.11, 0.11, -0.79], ["O", -1.65, 2.64, -0.79]]}}}, "notes": {"on all the methods": ["Charges from +4 to −2 were calculated, in a supercell of 80 atoms whose images lie 9.5 Å apart. There, at one mean-value k-point, away from Γ, VASP relaxed 72 defect structures with PBEsol, and then, with r²SCAN, the best at each charge that the defect held. A relaxation stops, often at its first step in the second functional, once it is predicted to gain under 4 meV more in the first or 8 meV in the second (16 after its first step), and that gain is counted. One that runs out of steps may have up to 50 meV left. The size correction (after Kumagai and Oba) uses a static permittivity of 9.4 to 11.4 by axis. Of the structures in PBEsol, 24 began from random distortions, at charges of +3, +2, +1, 0, −1 and −2. Where PBEsol left other forms near the best there, the lowest few were relaxed in r²SCAN too. That stage found no clearly lower state that is counted.", "With r²SCAN, VASP also ran the states that are stable or nearly so in a larger supercell, of 190 atoms whose images lie 12.7 Å apart, but not every run there finished and came to rest. So they all keep the first cell's energies.", "An electron that might trap itself beside it wasn't sought.", "Only the nearest neighbours are listed, so longer bonds may be left out.", "Every value leaves out spin–orbit coupling, which in r²SCAN hardly changes the host's gap.", "The host was relaxed with its symmetry kept. On a coarser k-mesh that both codes took, VASP's gap with the supercell's PAW files differs from our DFT code's in HSE06 by −0.025 eV (−0.3%), and in DD-RSH-CAM by −0.117 eV (−1.2%). The conduction-band bottom is set by our DFT code's gap, so depths below it from VASP's cells would change by as much against VASP's own.", "DD-RSH-CAM's share of exact exchange comes from the electronic permittivity in r²SCAN, and wasn't made self-consistent. Fitted to the screening in the random-phase approximation on r²SCAN's bands, its inverse range is 1.56 Å⁻¹.", "The search can still miss a lower structure. In 91 settled defects of a random sample, twelve further random starting structures at each charge that they held lowered the least energy at some Fermi level by over 0.1 eV in 11, in r²SCAN's first supercell. The median of those falls was 0.4 eV (17% of the gap), and the largest 1.9 eV. Counting unstable charges too, 27 of 424 states fell by over 0.1 eV. This record's values include no such further random structures.", "To scale any error here, 0.1 eV is 1.2% of this crystal's gap in HSE06. The tests and other runs of ours that the methods' notes cite mostly used earlier builds of the programs."], "on r²SCAN": ["At a charge of +4, HSE06's search found another spin lower, by up to 1.51 eV. That may not have been run or counted in r²SCAN, so its energy there may be too high, and a level wrong or missing.", "Aligned by the mean electrostatic potential, HSE06's valence-band top lies 0.88 eV below r²SCAN's, and its conduction-band bottom 0.07 eV above r²SCAN's, whose gap is 7.15 eV with the supercell's settings. Unless it is said below, a deep level stays put while those edges move, so its depth changes by that edge's shift.", "At a charge of 0, it has 6 O at 1.92 Å, where Al had 6 O at 1.86 to 1.97 Å. At a charge of −1, with three unpaired electrons and 90% of the atoms' spin on one Co, it has 6 O at 1.96 to 2.14 Å, where Al had 6 O at 1.86 to 1.97 Å. At a charge of +1, with one unpaired electron and 85% of the atoms' spin on one Co, it has 6 O at 1.86 to 1.93 Å, where Al had 6 O at 1.86 to 1.97 Å. At a charge of +2, with two unpaired electrons and 64% of the atoms' spin on one Co, it has 6 O at 1.83 to 1.92 Å, where Al had 6 O at 1.86 to 1.97 Å. At a charge of −2, with two unpaired electrons and 93% of the atoms' spin on one Co, it has 6 O at 2.04 to 2.17 Å, where Al had 6 O at 1.86 to 1.97 Å.", "At a charge of +1 the defect can capture an electron from the conduction-band bottom, which frees 6.50 eV. The atoms then move, by 0.7 amu^½ Å in mass-weighted distance, and give 0.88 eV to phonons, so the emission peaks at 5.62 eV. Of that relaxation, 0.48 eV is the correction for the cell's size, mostly for the ions' polarisation beyond it. The motion and its forces are only those within the cell. By the forces that set off that motion, the phonons' mean energy is 90 meV, and so the Huang–Rhys factor is 9.8. That makes the band 0.66 eV wide at half its height in the cold, and 0.68 eV at 300 K. The two states' parabolas cross 9.0 eV up, which is the classical barrier to capture without light. Any error in HSE06's gap passes into these energies. Stiff modes rule the phonons' mean energy, so the Huang–Rhys factor is a lower bound. This isn't the light of a transition within Co's own d or f shells, which wasn't calculated. In our tests of an earlier version of this method in GaN, emission peaks were 0.15 to 0.9 eV too low, or 4 to 26% of its gap.", "Where Co has a partly filled d or f shell, its levels are less sure, since r²SCAN misplaces such a shell.", "No formation energy is given at a charge of +4, where the spin that lay lowest in PBEsol had some of its charge in a band, so that the one that was kept may be an excited state.", "O₂ is taken as no richer than at 1000 K and 1 bar, and all else is at 0 K. With the Fermi level less than 1.27 eV above the valence-band top, or less than 3.79 eV below the conduction-band bottom, its energy is below zero, so it would form until it had pushed the Fermi level back.", "At a charge of +3, where it isn't stable, the last carriers may be the band's own, which only so small a cell holds near the defect. The size correction reaches 1.7 eV, so the energy at a charge of +3 is less sure. The level (+2/+1) lies inside r²SCAN's own valence band, and would leave the gap if it moved with that edge to HSE06's. By this method, the last hole at a charge of +2 is bound hardly more deeply, if at all, than one that traps itself in the perfect crystal, which gains 0.80 eV with its self-interaction avoided. So it may belong or pass to the host, and that charge may not be stable. HSE06 often makes so wide a gap too narrow, by a few tenths of an eV or, in the widest, by over 2 eV, so levels may lie further from one edge or both than is given, and one just inside the true gap may be missed. The edges' error also passes into the formation energies of charged states, and of those with a shallow or localised carrier.", "The chemical potentials rest on energies at 0 K in r²SCAN, by our DFT code, of the elements, the host and any competing phases, each relaxed within its symmetry and searched for lower magnetic states in small cells. Those phases were picked from lists of known and predicted crystals by earlier calculations and learned potentials' estimates, so one may have been missed. Unmeasured cells that seem to be only the host with a little of the guest weren't counted."], "on HSE06": ["Our DFT code then relaxed the perfect cell and 13 of the defect's structures in HSE06, on the same lattice. The perfect cell's atoms hardly moved. The valence-band top and the gap of 8.12 eV are HSE06's by our DFT code for the crystal's own cell, whose atoms were relaxed likewise, but on a k-mesh and with its symmetry kept. That widened the gap by 0.01 eV.", "At each structure's end our DFT code searched for a lower electronic state, with the net spin free. The atoms were held in that search, so it can miss a state that is lower only once they have moved. At a charge of +4 the state that counts is that search's, with two unpaired electrons, and lies 1.51 eV below the state with no net spin from which the search began, which is part of its gain on relaxing.", "At a charge of +4 the defect was also relaxed from the structure and spin that it has in DD-RSH-CAM, which gave no clearly lower state that it holds tightly. At a charge of +3 the defect was also relaxed from the structure and spin that it has in DD-RSH-CAM, which gave no clearly lower state that it holds tightly. At a charge of +2 the defect was also relaxed from the structure and spin that it has in DD-RSH-CAM, which gave no clearly lower state that it holds tightly. At a charge of +1 the defect was also relaxed from the structure and spin that it has in DD-RSH-CAM, which gave no clearly lower state that it holds tightly. At a charge of 0 the defect was also relaxed from the structure and spin that it has in DD-RSH-CAM, which gave no clearly lower state that it holds tightly.", "As the Fermi level rises through the gap, the defect's charge goes from +1 to 0, then −1, then −2. (+1/0) lies 1.11 eV above the valence-band top and 7.01 eV below the conduction-band bottom. (0/−1) lies 3.23 eV above the valence-band top and 4.89 eV below the conduction-band bottom. (−1/−2) lies 6.85 eV above the valence-band top and 1.27 eV below the conduction-band bottom.", "Counting from the valence-band top, the study from r²SCAN's energies, in HSE06's gap of 8.11 eV on r²SCAN's structure, has (+2/+1) at 0.46 eV; (+1/0) at 1.61 eV; (0/−1) at 3.98 eV; (−1/−2) at 6.76 eV.", "At a charge of 0, it has 6 O at 1.91 Å, where Al had 6 O at 1.86 to 1.97 Å. At a charge of +1, with one unpaired electron and 91% of the atoms' spin on one Co, it has 6 O at 1.85 to 1.90 Å, where Al had 6 O at 1.86 to 1.97 Å. At a charge of −1, with three unpaired electrons and 88% of the atoms' spin on one Co, it has 6 O at 1.96 to 2.14 Å, where Al had 6 O at 1.86 to 1.97 Å. At a charge of −2, with two unpaired electrons and 91% of the atoms' spin on one Co, it has 6 O at 2.03 to 2.17 Å, where Al had 6 O at 1.86 to 1.97 Å.", "The defect's own relaxation in HSE06 gained 1.60 eV at +4, 0.31 eV at +3, 0.07 eV at +2, 0.02 eV at +1, 0.01 eV at 0, 0.00 eV at −1 and 0.00 eV at −2.", "At a charge of −2 the defect can capture a hole from the valence-band top, which frees 6.85 eV. The atoms then move, by 1.0 amu^½ Å in mass-weighted distance, and give 1.15 eV to phonons, so the emission peaks at 5.69 eV. Of that relaxation, 0.55 eV is the correction for the cell's size, mostly for the ions' polarisation beyond it. The motion and its forces are only those within the cell. By the forces that set off that motion, the phonons' mean energy is 89 meV, and so the Huang–Rhys factor is 13. That makes the band 0.76 eV wide at half its height in the cold, and 0.78 eV at 300 K. The two states' parabolas cross 7.0 eV up, which is the classical barrier to capture without light. Any error in HSE06's gap passes into these energies. Stiff modes rule the phonons' mean energy, so the Huang–Rhys factor is a lower bound. This isn't the light of a transition within Co's own d or f shells, which wasn't calculated. This hybrid's light, as it's calculated here, wasn't checked against measurement.", "Where Co has a partly filled d or f shell, its levels are less sure, since its starting structures and spins come from semilocal functionals, and a hybrid too can misplace such a shell.", "HSE06 often makes so wide a gap too narrow, by a few tenths of an eV or, in the widest, by over 2 eV, so levels may lie further from one edge or both than is given, and one just inside the true gap may be missed."], "on DD-RSH-CAM": ["Our DFT code then relaxed the perfect cell and eleven of the defect's structures in DD-RSH-CAM, on the same lattice. The perfect cell's atoms hardly moved. The valence-band top and the gap of 9.99 eV are DD-RSH-CAM's by our DFT code for the crystal's own cell, whose atoms were relaxed likewise, but on a k-mesh and with its symmetry kept. That widened the gap by 0.01 eV. DD-RSH-CAM's share of exact exchange falls from 100% at short range to 32% at long range, which is the inverse of the crystal's electronic permittivity, and is half way between at 0.3 Å.", "At a charge of +4, some of the holes are in a bond between the host's own O atoms. In DD-RSH-CAM the lowest such bond that we found in the perfect crystal, calculated likewise, has its own level (+2/0) 1.26 eV above the valence-band top. The defect's state in DD-RSH-CAM lies 0.99 eV higher than it would with such holes in such bonds far away (by that bond's energy in the first supercell), so they are taken as the host's, and that method counts no charge from +4 up. Whether a charge more positive than +2 is stable isn't known.", "At each structure's end our DFT code searched for a lower electronic state, with the net spin free. The atoms were held in that search, so it can miss a state that is lower only once they have moved. At a charge of +4 the state that counts is that search's, with four unpaired electrons, and lies 0.88 eV below the state with no net spin from which the search began, which is part of its gain on relaxing. At a charge of +3 the state that counts is that search's, with seven unpaired electrons, and lies 0.57 eV below the state with three unpaired electrons from which the search began, which is part of its gain on relaxing. At a charge of +2 the state that counts is that search's, with six unpaired electrons, and lies 0.13 eV below the state with two unpaired electrons from which the search began, which is part of its gain on relaxing. At a charge of +1 the state that counts is that search's, with five unpaired electrons, and lies 0.26 eV below the state with one unpaired electron from which the search began, which is part of its gain on relaxing. At a charge of 0 the state that counts is that search's, with four unpaired electrons, and lies 1.01 eV below the state with no net spin from which the search began, which is part of its gain on relaxing.", "At a charge of +2 the defect was also relaxed from the structure and spin that it has in HSE06, which gave no clearly lower state that it holds tightly. At a charge of +1 the defect was also relaxed from the structure and spin that it has in HSE06, which gave no clearly lower state that it holds tightly. At a charge of 0 the defect was also relaxed from the structure and spin that it has in HSE06, which gave no clearly lower state that it holds tightly.", "As the Fermi level rises through the gap, the defect's charge seems to go from +4 to +2, then 0, then −1, then −2. (+4/+2) isn't settled, and came out 0.80 eV above the valence-band top and 9.19 eV below the conduction-band bottom. It takes more than one electron at once (negative U), and there the charge +3 lies 0.18 eV higher. (+2/0) lies 1.31 eV above the valence-band top and 8.68 eV below the conduction-band bottom. It takes more than one electron at once (negative U), and there the charge +1 lies 0.39 eV higher. (0/−1) lies 4.06 eV above the valence-band top and 5.93 eV below the conduction-band bottom. (−1/−2) lies 9.15 eV above the valence-band top and 0.84 eV below the conduction-band bottom.", "Counting from the valence-band top, the study from r²SCAN's energies, in HSE06's gap of 8.1 eV, has (+2/+1) at 0.46 eV; (+1/0) at 1.61 eV; (0/−1) at 3.98 eV; (−1/−2) at 6.76 eV. That puts (+2/+1) 7.65 eV, (+1/0) 6.50 eV, (0/−1) 4.13 eV and (−1/−2) 1.35 eV below HSE06's conduction-band bottom.", "At a charge of 0, with four unpaired electrons and 85% of the atoms' spin on one Co, it has 6 O at 1.89 to 2.02 Å, where Al had 6 O at 1.86 to 1.97 Å. At a charge of −1, with three unpaired electrons and 92% of the atoms' spin on one Co, it has 6 O at 1.97 to 2.14 Å, where Al had 6 O at 1.86 to 1.97 Å. At a charge of +2, with six unpaired electrons and 57% of the atoms' spin on one Co, it has 6 O at 1.85 to 1.99 Å, where Al had 6 O at 1.86 to 1.97 Å. At a charge of −2, with two unpaired electrons and 94% of the atoms' spin on one Co, it has 6 O at 2.05 to 2.17 Å, where Al had 6 O at 1.86 to 1.97 Å. At a charge of +4, with four unpaired electrons and 85% of the atoms' spin on one Co, it has 6 O at 1.88 to 2.04 Å, where Al had 6 O at 1.86 to 1.97 Å, and 2 O atoms have moved 0.8 Å off their sites, and two O have formed a bond of 1.46 Å.", "The defect's own relaxation in DD-RSH-CAM gained 6.40 eV at +4, 1.75 eV at +3, 1.33 eV at +2, 0.27 eV at +1, 1.02 eV at 0, 0.01 eV at −1 and 0.01 eV at −2.", "At a charge of 0 the defect can capture an electron from the conduction-band bottom, which frees 5.93 eV. The atoms then move, by 1.3 amu^½ Å in mass-weighted distance, and give 1.33 eV to phonons, so the emission peaks at 4.61 eV. Of that relaxation, 0.51 eV is the correction for the cell's size, mostly for the ions' polarisation beyond it. The motion and its forces are only those within the cell. By the forces that set off that motion, the phonons' mean energy is 92 meV, and so the Huang–Rhys factor is 14. That makes the band 0.82 eV wide at half its height in the cold, and 0.85 eV at 300 K. The two states' parabolas cross 4.0 eV up, which is the classical barrier to capture without light. Any error in DD-RSH-CAM's gap passes into these energies. Stiff modes rule the phonons' mean energy, so the Huang–Rhys factor is a lower bound. This isn't the light of a transition within Co's own d or f shells, which wasn't calculated. This hybrid's light, as it's calculated here, wasn't checked against measurement.", "Where Co has a partly filled d or f shell, its levels are less sure, since its starting structures and spins come from semilocal functionals, and a hybrid too can misplace such a shell.", "In our tests on oxides of Zn, Cd or main-group metals, DD-RSH-CAM's gap was usually wider than the measured one, in nine of them by 0.7 eV on average. So this gap may be too wide, and levels may lie nearer one edge or both than is given.", "The search can miss holes that are trapped on separate anions, and the hybrid was given a further start for them only where its notes say so, on one choice of atoms. So a state with several holes may lie lower than any here, by some tenths of an eV or more, which would move or add levels on the valence band's side.", "No charge more positive than +4 was calculated, though it may reach one, so a level may be missing, and the formation energy too high."]}, "run_times": ["HSE06 single point, with a search for lower states, in our DFT code, 2 runs (80 atoms): 145 to 574 s each on 8 vCPUs (AMD EPYC).", "HSE06 relaxation, with a search for lower states, in our DFT code (80 atoms): 60 s on 8 vCPUs (AMD EPYC).", "HSE06 band edges of the host in our DFT code (10 atoms): 10 s on 16 vCPUs (AMD EPYC).", "HSE06 relaxation of the host's own cell in our DFT code (10 atoms): 27 s on 8 vCPUs (Intel Xeon).", "HSE06 band edges of the host in our DFT code (10 atoms): 23 s on 8 vCPUs (AMD EPYC).", "HSE06 relaxation, with a search for lower states, in our DFT code, 14 runs (80 atoms): 18 to 72 s each on one H200.", "DD-RSH-CAM single point, with a search for lower states, in our DFT code, 2 runs (80 atoms): 190 to 920 s each on 8 vCPUs (AMD EPYC, Intel Xeon).", "DD-RSH-CAM relaxation, with a search for lower states, in our DFT code (80 atoms): 142 s on 8 vCPUs (AMD EPYC).", "DD-RSH-CAM band edges of the host in our DFT code (10 atoms): 16 s on 16 vCPUs (AMD EPYC).", "DD-RSH-CAM relaxation of the host's own cell in our DFT code (10 atoms): 128 s on 8 vCPUs (Intel Xeon).", "DD-RSH-CAM band edges of the host in our DFT code (10 atoms): 110 s on 8 vCPUs (Intel Xeon).", "DD-RSH-CAM relaxation, with a search for lower states, in our DFT code, 12 runs (80 atoms): 14 to 206 s each on one H200.", "HSE06 single point of a reference in our DFT code, 2 runs (1 to 2 atoms): 11 to 372 s each on 8 vCPUs (AMD EPYC).", "r²SCAN single point, with a search for lower states, in our DFT code, 6 runs (80 atoms): 42 to 286 s each on 8 vCPUs (AMD EPYC, Intel Xeon).", "r²SCAN single point of a reference in our DFT code, 2 runs (1 to 2 atoms): 3 to 17 s each on 8 vCPUs (AMD EPYC).", "G₀W₀ of the host in our DFT code (10 atoms): 29 s on 16 vCPUs (Intel Xeon).", "G₀W₀ of a doped supercell in our DFT code (80 atoms): 28 s on 16 vCPUs (AMD EPYC)."]}